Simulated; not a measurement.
{"formula": "Ag3IrBr7", "space_group": "Cm", "property": "Bader charges", "method": {"name": "r²SCAN+rVV10, with Bader's analysis of the density", "program": "our DFT code", "known_error": "In our tests on over 100 crystals, our DFT code's and VASP's mean charges of an element differed by 0.01 e in the median, and by about 0.3 e at most, in perchlorates, where our DFT code's match a calculation with all the electrons."}, "notes": ["Sites are numbered by element in the order of the structure's list, and are given only where an element's atoms differ by 0.05 e or more.", "A Bader charge is not an oxidation state: in a salt it's usually smaller, and in an alloy it also counts how the atoms share the space.", "Our own script averages the atoms' charges, and gives any maximum of the density on a bond between two like atoms of a non-metal or metalloid to those atoms.", "Electrons between the atoms, as in an electride, count as an atom's unless the density has a maximum there.", "The values leave out spin–orbit coupling.", "The remaining notes are on the crystal's structure and ground state.", "Without a U, r²SCAN+rVV10 can turn an insulating oxide or halide with moments into a metal.", "r²SCAN+rVV10 can give a metal moments that are too large, or that the real one lacks, and can choose the wrong order."], "caution": "The crystal's structure or ground state is in some doubt; see the notes after the results.", "structure": {"cell": {"a": 12.181, "b": 7.951, "c": 7.003, "beta": 114.75}, "sites": [["Ag", "2a", 0, 0, 0], ["Ag", "4b", 0.0417, 0.2855, 0.4989], ["Ir", "2a", 0.5357, 0, 0.9932], ["Br", "2a", 0.3897, 0, 0.154], ["Br", "2a", 0.6762, 0, 0.81], ["Br", "2a", 0.9425, 0, 0.3381], ["Br", "4b", 0.1588, 0.2796, 0.238], ["Br", "4b", 0.4142, 0.2224, 0.7448]], "relaxed_in": "r²SCAN+rVV10", "starting_structure": "a calculated one from the Alexandria database"}, "values": {"mean_charges_e": {"Ag": 0.54, "Ir": 0.73, "Br": -0.34}, "charges_of_unlike_sites_e": {"Br1": -0.35, "Br2": -0.33, "Br3": -0.39, "Br4": -0.32, "Br5": -0.33}, "mean_basin_volumes_Å3": {"Ag": 21.9, "Ir": 16.1, "Br": 31.3}}, "ground_state": {"method": "r²SCAN+rVV10", "program": "our DFT code", "energy_above_hull_meV_per_atom": 56, "magnetic_order": "ferromagnetic", "kind_of_order_is_decided_in_this_method": false}, "notes_on_the_results": {"notes": ["The basins leave out 2% of the cell, where the density is under 0.001 electrons per bohr³.", "The remaining notes are on the crystal's structure and ground state.", "The magnetic order is undecided, since a rougher run with opposed spins, which are slight within the atomic spheres, ended near or below parallel spins and wasn't followed up.", "The ground state's Fermi level lies about 0.3 eV below a gap of about 1.5 eV, with 1 hole between them for every 11 atoms.", "Spin–orbit coupling takes the ground state's density of states at the Fermi level from 0.31 to 0.43 per eV per atom."]}, "run_times": {"this_property": ["Our DFT code, r²SCAN+rVV10 single point with Bader charges (11 atoms, 294 k-points, spin-polarised): 52 s on 16 vCPUs (AMD EPYC)."]}}